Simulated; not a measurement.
{"material": "amorphous SiO₂/largely crystalline HfO₂ with an oxide layer of 75% Po and 25% Ta", "family": "dipole layers between amorphous silica and largely crystalline hafnia", "design": {"dopant": "Po", "codopant": "Ta", "share": 25}, "added_cations_1e14_per_cm2": {"Po": 5.44, "Ta": 1.81}, "method": "Learned potentials made this structure. NEP89 quenched the two films, and PET-MAD relaxed them, and then, with every mass set to 25 u, melted the middle of the stack at 5000 K, held it at 3200 K for 4.5 ps, cooled it to 1400 K in 9 ps and then to 100 K, and relaxed it. r²SCAN at 500 eV (PAW, Γ point, dipole correction) then relaxed it for up to 12 steps, towards 0.12 eV/Å. Atoms tagged 0 stayed where the potentials put them, and those tagged 2 moved as one body. The undoped stacks' and crystalline oxides' values were calculated beforehand in the DFT code, with the same PAW files. A threshold shift is the vacuum step of a blank, which is the same stack with a layer of HfO₂, less this stack's.", "check_against_measurements": "This method missed its check: for six elements, differences between mean shifts were 0.32 V off, where 0.25 was allowed and predicting no change gives 0.44. That supports a large change's direction, and not its size. The other quantities are unchecked. No measured shift was compared for Po.", "limits": "There is no silicon channel, gate metal or fixed charge, and the layer was put at the interface by hand. The potentials have no explicit long-range electrostatics. PET-MAD's energies favour large dipoles more than r²SCAN's do, so it probably exaggerates differences between layers. The slab's free faces can set its gap. The melt's height is fixed by an assumed volume for each oxide, which the added thickness mostly repeats.", "note": "This is one small glass. Its step scatters from glass to glass by 0.6 to 1.2 V, depending on the layer, so only the mean of many is a prediction. A state's shares are as the DFT code divides it among the atoms, and another division would give other shares.", "zero_of_the_shifts": "The blank only adds HfO₂ to HfO₂, which should shift nothing, yet its vacuum step lies 0.26 ± 0.05 V from that of the stack with no layer, for an unknown cause. So the zero of these shifts is unsure by about that much, and those from the blank were mostly more negative than the measured ones.", "threshold_shift_of_all_cells_V": {"mean": -0.857, "standard_error": 0.063, "cells": 126, "mean_from_the_stack_with_no_layer": -0.587}, "r2SCAN": {"vacuum_step_hafnia_less_silica_eV": -1.123, "slab_gap_eV": 3.198, "highest_filled_state_shares": {"Si": 0.01, "O": 0.87, "Hf": 0.02, "Po": 0.09, "Ta": 0.01}, "lowest_empty_state_shares": {"Si": 0.04, "O": 0.46, "Hf": 0.0, "Po": 0.5, "Ta": 0.0}, "threshold_shift_V": -0.79, "largest_force_left_eV_per_angstrom": 0.193, "dopants": {"Po": {"effective_coordination_number": 4.09, "oxygen_bond_angstrom": 2.107, "share_of_its_oxygens_on_Si": 0.52, "share_of_its_oxygens_on_Hf": 0.35}, "Ta": {"effective_coordination_number": 5.81, "oxygen_bond_angstrom": 1.985, "share_of_its_oxygens_on_Si": 0.17, "share_of_its_oxygens_on_Hf": 0.75}}, "Si_O_Si_bridges": 40, "oxygens_on_one_Si": 16, "O_O_bonds": 0}, "structure_from_the_learned_potentials": {"cell_angstrom": [10.5, 10.5, 30.0], "elements": "Si Si O O O O Si Si O Si Si Si O O Si O O O O O Si Si Si O Si Si O O Si Si O Si O O O O O Si Si O O O O O O O O O O O Si O Si O O O Si O O O Si O O O O O O O O Si Si O O O O O O O O Hf Hf O Hf Hf O O Hf O O Hf Hf O O O Hf O O O O O O O Hf O O Hf Hf Hf Hf O O Hf Hf O O O Hf Hf O O O O O O Hf O O Hf Hf O O O O Hf O O Hf O O O Hf O Hf O O O O O O O O O O Po O Ta O Po O Ta O O Po Po O Po O O Po", "tags": "0101000101110111110101010110000011101111000110111011010110100001100110101222221122222221122112121212111111122221122122211121221212122111112211111111111111111111111111111", "positions_angstrom": [[0.085, 1.847, 6.493], [0.983, 8.066, 9.49], [5.733, 1.923, 9.155], [1.446, 3.315, 11.766], [9.48, 2.924, 5.862], [9.494, 8.159, 6.433], [8.336, 3.964, 6.488], [10.001, 9.184, 14.465], [6.788, 7.422, 6.203], [3.081, 3.358, 11.589], [6.904, 1.203, 9.999], [5.505, 9.26, 10.751], [6.843, 3.628, 5.914], [2.082, 7.093, 15.519], [4.764, 5.271, 15.778], [0.153, 10.476, 15.211], [6.29, 8.598, 12.036], [3.78, 4.698, 12.175], [8.656, 5.58, 6.384], [8.65, 8.24, 11.094], [0.212, 9.227, 6.784], [10.336, 3.622, 11.759], [4.4, 2.756, 8.76], [3.371, 4.444, 15.575], [8.275, 7.118, 6.865], [8.718, 7.044, 9.969], [1.292, 8.862, 10.842], [4.267, 8.167, 5.421], [3.259, 9.254, 6.172], [3.869, 7.798, 8.54], [1.657, 8.867, 6.06], [5.261, 3.991, 6.175], [0.461, 8.589, 13.294], [7.763, 5.844, 10.569], [2.6, 2.212, 17.394], [4.216, 2.88, 5.55], [4.405, 10.275, 11.313], [1.754, 8.891, 12.388], [7.856, 8.352, 12.51], [3.545, 3.256, 10.022], [1.594, 2.156, 5.944], [10.28, 0.24, 6.297], [2.362, 7.375, 8.968], [4.838, 8.078, 9.843], [5.375, 9.558, 16.267], [8.092, 7.309, 8.485], [6.6, 10.108, 9.912], [5.134, 1.703, 16.047], [8.383, 1.493, 9.441], [3.715, 9.208, 7.742], [7.692, 2.502, 12.704], [2.267, 10.379, 12.751], [5.203, 6.975, 6.1], [9.792, 7.974, 15.511], [8.313, 3.641, 8.069], [0.175, 4.04, 18.876], [3.758, 0.488, 12.627], [0.012, 2.103, 8.094], [10.334, 6.911, 9.702], [4.516, 6.73, 7.54], [3.172, 1.799, 6.221], [5.078, 5.465, 5.475], [3.427, 1.845, 7.832], [10.045, 5.027, 12.517], [9.901, 3.612, 10.185], [3.462, 0.288, 5.664], [4.916, 3.97, 7.787], [7.082, 4.038, 12.705], [6.899, 1.693, 11.546], [9.313, 2.744, 8.962], [4.552, 0.25, 15.559], [0.502, 9.185, 8.402], [5.669, 9.502, 20.879], [4.337, 4.213, 22.766], [1.86, 2.458, 24.524], [4.669, 5.963, 24.577], [9.919, 2.456, 24.578], [1.86, 5.96, 24.524], [8.258, 0.887, 19.02], [1.479, 7.51, 20.259], [3.226, 9.46, 23.05], [7.109, 9.461, 24.522], [5.814, 7.709, 24.152], [0.563, 4.205, 24.153], [4.337, 0.711, 22.767], [1.809, 7.71, 22.565], [0.562, 7.706, 24.152], [3.072, 9.689, 21.02], [2.948, 0.125, 15.922], [0.565, 0.706, 24.153], [8.477, 9.459, 23.05], [2.986, 2.387, 20.805], [8.176, 2.477, 20.992], [9.589, 0.707, 22.766], [0.764, 7.416, 16.932], [7.059, 7.706, 22.565], [4.723, 6.192, 14.375], [1.86, 9.458, 24.524], [0.303, 5.87, 20.637], [7.111, 5.962, 24.525], [0.286, 0.945, 18.713], [1.887, 6.479, 18.396], [9.383, 5.765, 19.034], [2.866, 4.163, 18.971], [0.793, 9.4, 17.5], [1.602, 0.683, 20.46], [1.522, 4.212, 20.495], [3.226, 5.962, 23.051], [5.812, 0.709, 24.153], [4.668, 9.459, 24.577], [7.107, 2.458, 24.522], [6.666, 4.247, 20.37], [9.574, 9.676, 18.959], [9.92, 5.957, 24.575], [1.809, 4.209, 22.567], [8.263, 9.383, 17.417], [8.476, 2.456, 23.052], [8.477, 5.957, 23.05], [4.666, 2.462, 24.579], [8.252, 9.336, 20.659], [0.419, 2.411, 20.833], [0.569, 9.443, 20.47], [9.587, 4.205, 22.767], [0.32, 2.26, 16.392], [3.226, 2.461, 23.05], [7.059, 0.708, 22.566], [10.207, 7.67, 18.951], [5.812, 4.21, 24.154], [4.125, 2.422, 19.084], [7.057, 4.211, 22.568], [7.706, 6.932, 18.593], [1.809, 0.711, 22.566], [9.588, 7.708, 22.763], [6.897, 7.659, 20.387], [3.462, 7.91, 19.336], [5.56, 6.072, 20.368], [6.828, 0.772, 20.454], [9.95, 5.802, 16.975], [4.338, 7.711, 22.764], [9.919, 9.457, 24.577], [9.456, 2.48, 19.425], [2.86, 5.9, 20.9], [3.995, 5.873, 18.989], [8.646, 3.682, 15.044], [4.634, 0.154, 13.936], [7.64, 6.852, 13.215], [8.547, 9.333, 13.6], [8.135, 5.962, 20.874], [0.842, 4.486, 14.791], [2.934, 0.387, 18.903], [5.295, 4.073, 18.79], [5.67, 2.469, 20.656], [4.76, 6.2, 17.101], [2.666, 6.022, 13.819], [3.677, 2.07, 12.372], [4.305, 9.602, 19.511], [5.396, 0.705, 18.938], [6.818, 8.116, 16.93], [8.12, 4.048, 18.948], [1.306, 0.623, 16.737], [5.818, 8.464, 18.685], [2.903, 7.771, 12.658], [7.047, 2.604, 15.934], [1.52, 3.92, 16.806], [6.123, 4.394, 15.666], [6.282, 5.738, 12.062], [7.166, 1.782, 14.071], [9.299, 2.518, 12.439], [9.533, 5.391, 14.598]]}, "structure_after_r2SCAN": {"cell_angstrom": [10.5, 10.5, 30.0], "elements": "Si Si O O O O Si Si O Si Si Si O O Si O O O O O Si Si Si O Si Si O O Si Si O Si O O O O O Si Si O O O O O O O O O O O Si O Si O O O Si O O O Si O O O O O O O O Si Si O O O O O O O O Hf Hf O Hf Hf O O Hf O O Hf Hf O O O Hf O O O O O O O Hf O O Hf Hf Hf Hf O O Hf Hf O O O Hf Hf O O O O O O Hf O O Hf Hf O O O O Hf O O Hf O O O Hf O Hf O O O O O O O O O O Po O Ta O Po O Ta O O Po Po O Po O O Po", "tags": "0101000101110111110101010110000011101111000110111011010110100001100110101222221122222221122112121212111111122221122122211121221212122111112211111111111111111111111111111", "positions_angstrom": [[0.085, 1.847, 6.493], [0.984, 8.064, 9.472], [5.733, 1.923, 9.155], [1.433, 3.302, 11.745], [9.48, 2.924, 5.862], [9.494, 8.159, 6.433], [8.336, 3.964, 6.488], [10.06, 8.941, 14.348], [6.788, 7.422, 6.203], [3.058, 3.321, 11.562], [6.908, 1.194, 9.978], [5.508, 9.26, 10.715], [6.843, 3.628, 5.914], [2.265, 7.051, 15.407], [4.798, 5.047, 15.584], [0.25, 10.163, 15.133], [6.27, 8.624, 12.02], [3.763, 4.653, 12.131], [8.656, 5.58, 6.384], [8.613, 8.185, 11.082], [0.212, 9.227, 6.784], [10.328, 3.606, 11.737], [4.4, 2.756, 8.76], [3.409, 4.227, 15.414], [8.275, 7.118, 6.865], [8.721, 7.002, 9.955], [1.336, 8.899, 10.786], [4.267, 8.167, 5.421], [3.259, 9.254, 6.172], [3.869, 7.798, 8.54], [1.657, 8.867, 6.06], [5.261, 3.991, 6.175], [0.511, 8.393, 13.155], [7.765, 5.793, 10.542], [2.682, 1.937, 17.238], [4.216, 2.88, 5.55], [4.38, 10.281, 11.216], [1.816, 8.809, 12.317], [7.811, 8.298, 12.486], [3.532, 3.242, 10.006], [1.594, 2.156, 5.944], [10.28, 0.24, 6.297], [2.362, 7.375, 8.968], [4.856, 8.055, 9.83], [5.569, 9.315, 15.95], [8.092, 7.309, 8.485], [6.613, 10.1, 9.882], [5.183, 1.466, 16.08], [8.389, 1.489, 9.435], [3.715, 9.208, 7.742], [7.719, 2.44, 12.694], [2.314, 10.276, 12.769], [5.203, 6.975, 6.1], [9.875, 7.628, 15.286], [8.313, 3.641, 8.069], [0.214, 3.69, 18.577], [3.768, 0.45, 12.567], [0.012, 2.103, 8.094], [10.342, 6.905, 9.702], [4.516, 6.73, 7.54], [3.172, 1.799, 6.221], [5.078, 5.465, 5.475], [3.427, 1.845, 7.832], [10.006, 4.995, 12.482], [9.894, 3.62, 10.168], [3.462, 0.288, 5.664], [4.916, 3.97, 7.787], [7.196, 4.017, 12.777], [6.89, 1.7, 11.521], [9.313, 2.744, 8.962], [4.671, 0.052, 15.434], [0.502, 9.185, 8.402], [5.647, 9.166, 20.636], [4.32, 3.884, 22.507], [1.844, 2.128, 24.264], [4.652, 5.633, 24.318], [9.902, 2.126, 24.319], [1.844, 5.631, 24.265], [8.245, 0.578, 18.766], [1.452, 7.189, 20.056], [3.21, 9.13, 22.791], [7.092, 9.132, 24.263], [5.798, 7.379, 23.893], [0.546, 3.876, 23.894], [4.32, 0.381, 22.507], [1.792, 7.381, 22.306], [0.545, 7.377, 23.893], [3.069, 9.406, 20.764], [3.08, -0.203, 15.791], [0.548, 0.377, 23.894], [8.46, 9.129, 22.791], [2.981, 2.05, 20.503], [8.157, 2.16, 20.732], [9.572, 0.378, 22.506], [0.834, 7.154, 16.75], [7.043, 7.377, 22.306], [4.792, 6.012, 14.216], [1.844, 9.129, 24.264], [0.293, 5.517, 20.387], [7.094, 5.632, 24.266], [0.283, 0.664, 18.461], [1.88, 6.114, 18.165], [9.38, 5.46, 18.794], [2.898, 3.872, 18.724], [0.843, 9.075, 17.353], [1.594, 0.378, 20.212], [1.536, 3.884, 20.241], [3.209, 5.633, 22.792], [5.795, 0.38, 23.894], [4.652, 9.13, 24.318], [7.09, 2.129, 24.263], [6.678, 3.929, 20.122], [9.581, 9.364, 18.712], [9.903, 5.627, 24.316], [1.792, 3.88, 22.308], [8.31, 9.013, 17.174], [8.459, 2.127, 22.792], [8.46, 5.628, 22.791], [4.65, 2.133, 24.319], [8.23, 9.014, 20.383], [0.401, 2.105, 20.596], [0.554, 9.149, 20.246], [9.57, 3.876, 22.507], [0.556, 1.949, 16.048], [3.21, 2.132, 22.791], [7.042, 0.379, 22.307], [10.219, 7.358, 18.758], [5.795, 3.881, 23.895], [4.17, 2.13, 18.784], [7.04, 3.881, 22.308], [7.692, 6.6, 18.349], [1.792, 0.382, 22.306], [9.571, 7.379, 22.504], [6.885, 7.339, 20.142], [3.41, 7.586, 19.113], [5.553, 5.751, 20.127], [6.81, 0.442, 20.206], [9.968, 5.56, 16.802], [4.321, 7.382, 22.505], [9.902, 9.127, 24.318], [9.454, 2.164, 19.189], [2.844, 5.574, 20.652], [3.998, 5.583, 18.757], [8.835, 3.43, 15.3], [4.728, 0.138, 13.811], [7.55, 6.808, 13.188], [8.585, 9.198, 13.584], [8.121, 5.631, 20.621], [0.863, 4.588, 14.706], [2.842, -0.026, 18.584], [5.339, 3.76, 18.502], [5.675, 2.156, 20.382], [4.805, 5.975, 16.909], [2.688, 5.962, 13.716], [3.628, 2.029, 12.348], [4.28, 9.268, 19.264], [5.354, 0.362, 18.713], [6.821, 7.799, 16.707], [8.133, 3.724, 18.685], [1.462, 0.319, 16.621], [5.804, 8.147, 18.428], [2.962, 7.674, 12.522], [7.094, 2.452, 15.928], [1.562, 3.636, 16.644], [6.19, 4.208, 15.491], [6.323, 5.635, 12.031], [7.226, 1.699, 14.051], [9.324, 2.468, 12.418], [9.461, 5.198, 14.592]]}, "run_times": ["melt and quench of 2 cells with the learned potential PET-MAD, 64 runs (169 atoms): 2,143 to 4,948 s each on 4 vCPUs (AMD EPYC, Intel Xeon).", "r²SCAN relaxation, 128 runs (169 atoms): 543 to 2,041 s each on 16 vCPUs (AMD EPYC, Intel Xeon).", "HSE06 single point, 4 runs (169 atoms): 779 to 1,603 s each on 16 vCPUs (AMD EPYC)."]}